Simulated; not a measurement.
{"formula": "C2H7ClN4O4S", "space_group": "P-1", "property": "refractive index and optical absorption", "method": {"name": "r²SCAN+rVV10 by independent particles, moved to HSE06's gap, without excitons, local fields, phonons or spin–orbit coupling", "program": "dft", "known_error": "In our tests on three crystals of molecules or rare-gas atoms the refractive index was 6 to 9% too high, partly because their relaxed cells are denser than the measured ones."}, "notes": ["Local fields, which are strong in a molecule or a molecular ion, would lower the index most along its bonds, and can halve the birefringence, though they hardly changed a carbonate's.", "The onsets rest on HSE06's gap, which is too narrow in such crystals, and leave out excitons, which lower a real edge and so take back much of that error, or reverse it. In our two tests, that gap lay 0.3 and 0.4 eV above the measured edge of absorption.", "Coordinates of k are in the reciprocal axes of the conventional cell.", "The remaining notes are on the crystal's structure and ground state.", "In a crystal of molecules, the gap in r²SCAN+rVV10 was typically 35 to 45% narrower than by G₀W₀ in our tests."], "structure": {"cell": {"a": 5.718, "b": 8.498, "c": 8.868, "alpha": 109.51, "beta": 92.93, "gamma": 105.52}, "sites": [["C", "2i", 0.0652, 0.2404, 0.1963], ["C", "2i", 0.2092, 0.5885, 0.6719], ["H", "2i", 0.0418, 0.4658, 0.1818], ["H", "2i", 0.0671, 0.0125, 0.2236], ["H", "2i", 0.1505, 0.8893, 0.6846], ["H", "2i", 0.1493, 0.3548, 0.7067], ["H", "2i", 0.3122, 0.3545, 0.0783], ["H", "2i", 0.3254, 0.1528, 0.0758], ["H", "2i", 0.3803, 0.403, 0.5934], ["O", "2i", 0.1442, 0.8104, 0.2596], ["O", "2i", 0.2812, 0.5951, 0.0711], ["O", "2i", 0.3759, 0.8825, 0.0666], ["O", "2i", 0.4318, 0.1693, 0.719], ["N", "2i", 0.0109, 0.8895, 0.7523], ["N", "2i", 0.0272, 0.6212, 0.7637], ["N", "2i", 0.2343, 0.2433, 0.0989], ["N", "2i", 0.2564, 0.4417, 0.6644], ["S", "2i", 0.3613, 0.7186, 0.5792], ["Cl", "2i", 0.3456, 0.7813, 0.1712]], "relaxed_in": "r²SCAN+rVV10", "starting_structure": "a measured one from the Crystallography Open Database"}, "values": {"refractive_index_at_long_wavelengths": 1.71, "electronic_permittivity": 2.93, "refractive_index_at_589_nm": 1.74, "refractive_index_at_589_nm_by_polarisation": {"at 50° from c": 1.56, "at 38° from b": 1.79, "at 41° from c": 1.87}, "birefringence_at_long_wavelengths": 0.277, "birefringence_at_589_nm": 0.31, "abbe_number": 31, "onset_of_direct_absorption_at_1_per_μm_eV": 4.65, "onset_above_band_gap_eV": 0.18, "onset_of_direct_absorption_at_10_per_μm_eV": 4.79, "direct_absorption_at_589_nm_per_μm": 0, "efficiency_of_an_ideal_solar_cell_0.5_μm_thick_by_direct_absorption_percent": 0.0}, "ground_state": {"method": "r²SCAN+rVV10", "program": "dft", "energy_above_hull_meV_per_atom": 502, "magnetic_order": "none"}, "notes_on_the_results": {"notes": ["Every transition is moved up by 0.89 eV, which makes the least direct gap 4.47 eV, as in HSE06. That is also its band gap.", "The transition across r²SCAN+rVV10's least direct gap, at the zone-boundary point k = (0.5, 0, 0), is forbidden or nearly so: its Kane energy 2|p|²/m is under 0.01 eV. The first transition at that point whose mean Kane energy is 1 eV or more lies 0.55 eV higher.", "Some polarisation reaches 1 per μm at 4.62 eV, and at 4.99 eV all of them do, a spread of 0.38 eV. The first polarisation lies at 28° from c and the last at 50° from c, 73° apart.", "Up to 11 eV, the mean ε₂, smoothed by 0.1 eV, has peaks of 3.6 at 5.1 eV, 2.5 at 6.5 eV, 1.9 at 8.1 eV and 3.0 at 9.7 eV.", "The remaining notes are on the crystal's structure and ground state.", "Its volume ends 8% smaller than in the measured structure from which it began. The calculation leaves out thermal and zero-point expansion."]}, "run_times": {"this_property": ["HSE06 single point with band energies (38 atoms, 16 k-points, bands at 5 k-points): 27 s on 16 vCPUs (Intel Xeon).", "r²SCAN+rVV10 single point with independent-particle optics (38 atoms, 48 k-points, 165 bands, k·p interpolation between the k-points): 68 s on 16 vCPUs (Intel Xeon).", "r²SCAN+rVV10 single point with independent-particle optics (38 atoms, 48 k-points, 1 k-point for the optics, 58 empty bands): 33 s on 16 vCPUs (Intel Xeon).", "Together these used 34 vCPU-minutes."]}}